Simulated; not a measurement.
{"defect": "a vacancy of O", "place": "7.5 Å into the amorphous SiO₂ from interface 1, monolayer MoS₂ under amorphous SiO₂", "stack": "amorphous SiO₂ on monolayer MoS₂", "series": ["the O vacancy in a stack of amorphous SiO₂ on monolayer MoS₂, by its depth at interface 1, monolayer MoS₂ under amorphous SiO₂"], "model": "The clean cell has 183 atoms and is 12.7 × 11.0 Å in the plane. It repeats 6 Å of monolayer MoS₂ and 16 Å of amorphous SiO₂, with no vacuum. The periodic stack alternates unstrained monolayer MoS₂ with amorphous SiO₂, whose outermost O atoms are 14 Å apart, across van der Waals gaps. The oxide's faces have 2.9 hydroxyl groups per nm². The oxide was melted and quenched alone, between flat walls, on the learned potential NEP89, and then annealed on the learned potential PET-MAD, while a restraint kept the film from polarising along the normal. This one was chosen from 8 that r²SCAN+rVV10 relaxed, by their energies, gaps, built-in fields and odd coordinations. r²SCAN+rVV10 aged it by keeping whichever of 84 local disturbances lowered it, and relaxed its atoms and its period. It is one model of many possible local structures.", "method": "Plane-wave PAW DFT in our DFT code, with waves that fade out about a cutoff of 510 eV and end at 561, the one k-point (¼, ¼, ¼) and 0.01 eV of Gaussian smearing. The meta-GGA r²SCAN and the screened hybrid HSE06 each relaxed all the atoms, at a fixed lattice. In this stack r²SCAN has rVV10 and HSE06 has D3(BJ), and the others have no dispersion. In the model that corrects for periodic images, the sheet has its bulk crystal's permittivities over one layer's spacing, and a further 0.6 Å of vacuum, with smoothed edges, parts it from the insulator on each side. That width was fitted to the far atoms' potentials in 58 charged states of such stacks with glasses, and in five with h-BN. The learned potential PET-MAD, which knows no charge, relaxed 48 starts near this site and proposed 13 forms. Rough neutral single points, and then the relaxed states' orbitals, suggested which charges could be stable with the Fermi level between about -1.6 and 3.7 eV on HSE06's scale below. No charge past ±4 was tried, nor past ±2 in a cell that differs from the clean one only by an O atom or an added H. r²SCAN relaxed the likeliest forms, and some that were built by rule, with the charge +2, +1 or 0. In each charge that it held, it also relaxed any new form among the lowest two that another learned potential found from those forms and 32 or more distortions. That search had two rounds, whose starts and forms are counted together, repeats included. The second had more and other distortions, and handed up to twice as many forms to r²SCAN. In the end, in the model of the images, one Gaussian and its dipole were replaced, unless that gave a lower energy, by three Gaussian charges of either sign, at the defect's centre and 4 Å above and below it, which add up to its own and are fitted to the far atoms' potential. The forms were then ranked again. HSE06 relaxed the lowest of them and further starts, with the charge +2, +1 or 0. Each charge's lowest state was then solved again, in every functional, with a free spin and a search for lower electronic states. A charge counts only if it stays at the defect. Its periodic images are removed by this study's own solution of Komsa and Pasquarello's model, with a Gaussian charge and a fitted dipole between layers of calculated permittivity, lined up at the far atoms. As a check, HSE06 relaxed each state again in a cell of twice the area, without that search. A layer's band edges are calculated apart, in the same functional on a k-mesh, and lined up by the potential at its inner atoms. They are the bulk material's, and lack a thin layer's confinement, though a monolayer's are those of the lone sheet. A crystal's have r²SCAN's shift from spin–orbit coupling, which nothing else has, and a glass's lie in the tails of its bands. No energy has vibrations or temperature.", "known_errors": "Against 10 measured levels of dangling bonds at Si and SiC under SiO₂, HSE06 was 0.58 eV off on average (28% of the gap). That failed our check, as it did no better between like cases than predicting no change. On Si its +1/0 levels were on average 0.31 eV too low (28%), and its 0/−1 levels 0.13 eV too high (12%). On SiC those of a C adatom over a second-layer C, which may not be the measured centre, were 2.01 eV too high (62%). Against 46 measured levels of main-group defects in bulk crystals, placed in the middle of such stacks' channels, HSE06 gave a value for 43, and was 0.13 eV off on average (7% of the gap). That missed our marks, but beat predicting no change between like cases. Against 24 measured levels of transition metals placed likewise, HSE06 was 0.18 eV off on average (13% of the gap). That passed our check. Against 9 measured levels in insulators, which are less surely assigned, HSE06 gave a value for 7, and was 0.54 eV off on average (8% of the insulator's calculated gap), mostly too low. That missed our marks, but beat predicting no change between like cases. Against 36 measured valence offsets at insulators, HSE06 was 0.73 eV off on average (36% of their size), mostly too low. That missed our marks, but beat predicting no change between like cases. HSE06's isotropic hyperfine couplings were a median of 22% from 9 measured ones. That missed our marks, but beat predicting no change between like cases. This stack's HSE06 barrier for holes from MoS₂ into amorphous SiO₂, as a mean over its interfaces, is 1.17 eV (30%) under one laboratory's measurement. A 4×4 k-mesh moved r²SCAN's formation energies of seven defects by up to 0.03 eV (about 1%) in a stack on Si that is 12 Å wide, and a Si vacancy's by 0.18 eV (about 5%) in one of 11 Å. The search for forms had one round unless the method says two, and it can miss a lower one, above all in a glass. After one round, a harder search put some charge over 0.1 eV lower in r²SCAN in 18 of 70 random defects, by 0.55 eV on average (19% of those formation energies) and up to 1.3. After two, a third round did so in 8 of 50 others, by 0.47 eV on average (23% of those formation energies) and up to 1.0. A state with fewer than two unpaired electrons had our DFT code's light search for lower electronic states, and its standard one lowered none of 180 such states. In 139 defects, VASP's r²SCAN levels on the same structures differed by 0.02 eV on average (0.8% of the first layer's HSE06 gap).", "notes": ["In HSE06's charge +2 the whole sheet has slid along the film, as only so small a cell allows. That is in its energy.", "The defect may have further levels in its own layer's wider gap, since a charge whose orbital lies in the bands of monolayer MoS₂ can't be kept on it here.", "At a level outside the gap of monolayer MoS₂, one of the two charges would in time give its carrier to those bands. It stays at the defect here, since this thin cell's gap is wider or its own atoms hold it."], "conventions": "Edges, levels and orbitals count from each functional's own valence edge of monolayer MoS₂, where that layer comes nearest to the defect. A formation energy has the Fermi level there, and exchanges atoms with O₂ molecules. Atoms keep their numbers in the clean stack. The near atoms' places count from the defect's centre, with z across the layers. Each is at its periodic image nearest that, so a bond may cross the cell's edge. An IAO charge is an atom's charge in our DFT code's intrinsic atomic orbitals. A distortion leaves out any shift of the whole sheet against the film.", "the_site_in_the_clean_stack_in_HSE06": {"atoms": [{"atom": "O97", "bonds_angstrom": ["Si 1.621", "Si 1.624"], "bond_angles_degrees": [132.1], "iao_charge": -0.9}], "distances_between_its_neighbours_angstrom": [2.97]}, "band_edges_eV": {"HSE06": {"monolayer MoS₂": {"valence": 0.0, "conduction": 2.12}, "amorphous SiO₂": {"valence": -2.74, "conduction": 4.74}}, "HISS": {"monolayer MoS₂": {"valence": 0.0, "conduction": 2.14}, "amorphous SiO₂": {"valence": -3.37, "conduction": 5.18}}, "TASK": {"monolayer MoS₂": {"valence": 0.0, "conduction": 1.76}, "amorphous SiO₂": {"valence": -2.36, "conduction": 6.14}}, "r²SCAN": {"monolayer MoS₂": {"valence": 0.0, "conduction": 1.73}, "amorphous SiO₂": {"valence": -2.1, "conduction": 4.14}}}, "lowest held charges as the Fermi level rises through the gap of monolayer MoS₂": {"HSE06": ["0"], "HISS": ["0"], "TASK": ["0"], "r²SCAN": ["0"]}, "charge_transition_levels": [{"charges": "+2/+1", "eV": {"HSE06": 1.08, "HISS": 1.12, "TASK": 1.06, "r²SCAN": 0.87}, "against monolayer MoS₂": {"in the gap": ["HSE06", "HISS", "TASK", "r²SCAN"]}, "in_HSE06": {"both_charges_can_be_the_lowest": false, "mass_weighted_distortion_angstrom_root_u": 17.5, "note": "The two charges differ in their bonds, so the distortion and any relaxation energy include that rebonding, which may have a barrier.", "from the edges of monolayer MoS₂, eV": {"over_valence": 1.08, "under_conduction": 1.04}, "from the edges of amorphous SiO₂, eV": {"over_valence": 3.81, "under_conduction": 3.66}, "eV in a cell of twice the area": 1.07}}, {"charges": "+2/0", "eV": {"HSE06": -0.18, "HISS": -0.05, "TASK": -0.06, "r²SCAN": -0.38}, "against monolayer MoS₂": {"under the valence edge": ["HSE06", "HISS", "TASK", "r²SCAN"]}, "in_HSE06": {"both_charges_can_be_the_lowest": true, "mass_weighted_distortion_angstrom_root_u": 25.1, "note": "The two charges differ in their bonds, so the distortion and any relaxation energy include that rebonding, which may have a barrier.", "from the edges of monolayer MoS₂, eV": {"over_valence": -0.18, "under_conduction": 2.3}, "from the edges of amorphous SiO₂, eV": {"over_valence": 2.56, "under_conduction": 4.91}, "eV in a cell of twice the area": -0.18}}, {"charges": "+1/0", "eV": {"HSE06": -1.43, "HISS": -1.22, "TASK": -1.19, "r²SCAN": -1.62}, "against monolayer MoS₂": {"under the valence edge": ["HSE06", "HISS", "TASK", "r²SCAN"]}, "in_HSE06": {"both_charges_can_be_the_lowest": false, "mass_weighted_distortion_angstrom_root_u": 14.4, "note": "The two charges differ in their bonds, so the distortion and any relaxation energy include that rebonding, which may have a barrier.", "from the edges of monolayer MoS₂, eV": {"over_valence": -1.43, "under_conduction": 3.55}, "from the edges of amorphous SiO₂, eV": {"over_valence": 1.31, "under_conduction": 6.17}, "eV in a cell of twice the area": -1.43}}], "U = E(q+1) + E(q−1) − 2E(q), in eV, by q": {"+1": {"HSE06": -2.51, "HISS": -2.34, "TASK": -2.25, "r²SCAN": -2.48}}, "charge_states": [{"charge": "+2", "formation_energy_eV": {"HSE06": 6.11, "HISS": 6.2, "r²SCAN": 6.64}, "in_HSE06": {"net_spin_moment_mu_B": 0, "atoms": [{"atom": "Si73", "bonds_angstrom": {"O90": 1.579, "O142": 1.595, "O146": 1.615, "O134": 1.801}, "bond_angles_degrees": [97.3, 103.0, 111.2, 113.0, 113.8, 117.0], "iao_charge": 1.84, "iao_charge_in_the_clean_stack": 1.82}, {"atom": "Si55", "bonds_angstrom": {"O109": 1.581, "O168": 1.585, "O160": 1.617, "O164": 1.842}, "bond_angles_degrees": [85.1, 102.0, 110.5, 111.7, 122.7, 123.5], "iao_charge": 1.84, "iao_charge_in_the_clean_stack": 1.84}], "distances_across_the_defect_angstrom": {"Si73–Si55": 4.45}, "new_bonds_angstrom": {"Si55–O164": 1.84, "Si73–O134": 1.8}, "largest_move_of_a_host_atom_angstrom": {"within 5 Å": 1.23, "beyond": 1.43}, "included_correction_for_periodic_images_eV": 1.02, "near_atoms_angstrom": {"O146": [1.3, 0.27, 0.53], "Si73": [1.39, 0.18, -1.08], "O134": [0.15, -0.83, -1.92], "Si74": [-0.74, -2.15, -1.24], "O109": [-1.87, 0.83, 1.69], "O142": [1.27, 1.59, -1.82], "O161": [0.18, -2.73, -0.08], "O112": [-2.16, -1.53, -0.85], "Si54": [1.75, 0.39, 2.13], "Si55": [-1.13, -0.26, 2.56], "O168": [0.33, 0.23, 2.94], "O160": [-1.15, -1.83, 2.19], "O90": [2.67, -0.62, -1.58], "O151": [-1.45, 3.2, -0.98], "Si80": [1.01, 1.96, -3.41], "Si89": [-2.88, 1.94, 2.36], "O164": [-2.42, -0.7, 3.8], "Si88": [-2.08, -2.35, 3.43]}}, "change of HSE06's formation energy in a cell of twice the area, eV": 0.01, "higher_forms_without_the_electronic_search": {"r²SCAN": [{"eV_higher": 0.81, "net_spin_moment_mu_B": 0, "new_bonds_angstrom": {"Si73–O119": 1.82}}]}}, {"charge": "+1", "formation_energy_eV": {"HSE06": 7.19, "HISS": 7.32, "r²SCAN": 7.51}, "in_HSE06": {"net_spin_moment_mu_B": 1, "atoms": [{"atom": "Si73", "bonds_angstrom": {"O142": 1.565, "O146": 1.572, "O90": 1.607, "O119": 1.848}, "bond_angles_degrees": [85.4, 105.7, 105.9, 116.1, 117.0, 119.3], "iao_charge": 1.83, "iao_charge_in_the_clean_stack": 1.82}, {"atom": "Si55", "bonds_angstrom": {"O109": 1.599, "O160": 1.612, "O168": 1.639}, "bond_angles_degrees": [106.9, 109.6, 109.9], "iao_charge": 1.4, "iao_charge_in_the_clean_stack": 1.84}], "distances_across_the_defect_angstrom": {"Si73–Si55": 3.87}, "new_bonds_angstrom": {"Si73–O119": 1.85}, "largest_move_of_a_host_atom_angstrom": {"within 5 Å": 0.86, "beyond": 0.34}, "hirshfeld_spins": {"Si55": 0.64}, "hyperfine_couplings_MHz": [{"atom": "Si55", "isotope": "Si-29", "isotropic": -1089.6, "principal_values": [-1208.2, -1030.5, -1030.0]}, {"atom": "O109", "isotope": "O-17", "isotropic": -89.5, "principal_values": [-104.2, -82.7, -81.6]}, {"atom": "O160", "isotope": "O-17", "isotropic": -86.6, "principal_values": [-100.3, -80.3, -79.2]}, {"atom": "O168", "isotope": "O-17", "isotropic": -37.8, "principal_values": [-64.7, -24.8, -23.8]}], "localised_orbitals": [{"eV": -0.76, "spin": "up", "filling": 1.0, "share_on_the_near_atoms": 0.95, "largest_shares": {"Si55": 0.59, "O168": 0.1}}, {"eV": 2.62, "spin": "down", "filling": 0.0, "share_on_the_near_atoms": 0.91, "largest_shares": {"Si55": 0.51, "O168": 0.08}}], "included_correction_for_periodic_images_eV": 0.23, "near_atoms_angstrom": {"Si55": [-0.62, -0.13, 1.63], "O146": [2.08, 1.11, 0.63], "Si73": [2.17, 0.77, -0.9], "O109": [-1.84, 0.9, 1.61], "O161": [0.2, -2.6, -0.38], "O168": [0.54, 0.51, 2.6], "O134": [-0.27, -1.05, -2.53], "O90": [2.36, -0.78, -1.3], "Si74": [-0.84, -2.2, -1.56], "O142": [1.38, 1.65, -1.93], "O160": [-1.1, -1.55, 2.23], "O112": [-2.24, -1.69, -0.96], "Si54": [2.07, 0.81, 2.25], "O151": [-1.48, 3.11, -1.0], "Si80": [0.97, 1.81, -3.52], "Si89": [-2.84, 1.91, 2.37], "O119": [3.95, 0.94, -1.36], "Si88": [-2.06, -2.08, 3.41]}}, "change of HSE06's formation energy in a cell of twice the area, eV": 0.0, "higher_forms_without_the_electronic_search": {"r²SCAN": [{"eV_higher": 0.29, "net_spin_moment_mu_B": 1, "new_bonds_angstrom": {"Si73–O119": 1.86}}, {"eV_higher": 0.71, "net_spin_moment_mu_B": 1, "new_bonds_angstrom": {"Si73–O168": 1.83}}]}}, {"charge": "0", "formation_energy_eV": {"HSE06": 5.75, "HISS": 6.1, "r²SCAN": 5.89}, "in_HSE06": {"net_spin_moment_mu_B": 0, "atoms": [{"atom": "Si73", "bonds_angstrom": {"O142": 1.628, "O90": 1.629, "O146": 1.648, "Si55": 2.433}, "bond_angles_degrees": [87.9, 101.1, 104.7, 111.9, 123.8, 124.8], "iao_charge": 1.37, "iao_charge_in_the_clean_stack": 1.82}, {"atom": "Si55", "bonds_angstrom": {"O109": 1.612, "O160": 1.621, "O168": 1.65, "Si73": 2.433}, "bond_angles_degrees": [95.7, 105.3, 106.6, 108.5, 113.8, 125.0], "iao_charge": 1.39, "iao_charge_in_the_clean_stack": 1.84}], "distances_across_the_defect_angstrom": {"Si73–Si55": 2.43}, "new_bonds_angstrom": {"Si55–Si73": 2.43}, "largest_move_of_a_host_atom_angstrom": {"within 5 Å": 0.49, "beyond": 0.47}, "localised_orbitals": [{"eV": -2.0, "spin": "both", "filling": 1.0, "share_on_the_near_atoms": 0.91, "largest_shares": {"Si55": 0.24, "Si73": 0.23, "O146": 0.15, "O142": 0.06}}], "included_correction_for_periodic_images_eV": 0.0, "near_atoms_angstrom": {"Si55": [-0.31, 0.12, 1.36], "Si73": [1.28, 0.5, -0.44], "O109": [-1.64, 1.02, 1.25], "O160": [-0.77, -1.34, 1.9], "O142": [0.98, 1.46, -1.73], "O90": [2.21, -0.65, -1.12], "O161": [0.08, -2.61, -0.47], "O146": [2.26, 1.23, 0.66], "O168": [0.65, 0.74, 2.55], "Si74": [-1.05, -2.34, -1.6], "O134": [-0.47, -1.33, -2.71], "O112": [-2.39, -1.67, -1.0], "Si54": [2.23, 0.99, 2.27], "O151": [-1.52, 3.17, -1.15], "Si80": [0.81, 1.62, -3.34], "Si89": [-2.66, 1.94, 2.11], "Si88": [-1.75, -1.98, 3.01]}}, "change of HSE06's formation energy in a cell of twice the area, eV": 0.0}], "to_add_to_HSE06's_formation_energies_eV": {"with O from amorphous SiO₂ that is in equilibrium with the element Si": -4.3}, "agreement_of_the_functionals": {"formation_energies_of_one_sign": "3 of 3"}, "run_times": ["r²SCAN relaxation in our DFT code, 15 runs (182 to 183 atoms): 63 to 795 s each on 16 vCPUs (AMD EPYC, Intel Xeon, Intel Xeon Platinum 8488C).", "search of the defect's forms with the learned potential PET-MAD, 2 runs (182 atoms): 172 to 180 s each on 16 vCPUs (Intel Xeon).", "r²SCAN single point with a search for lower states in our DFT code, 4 runs (182 to 183 atoms): 149 to 371 s each on 16 vCPUs (AMD EPYC, Intel Xeon).", "r²SCAN rough single points on the proposed forms in our DFT code, 3 runs (182 atoms): 54 to 107 s each on 16 vCPUs (AMD EPYC, Intel Xeon).", "relaxations with a learned potential, and not DFT, 6 runs (182 atoms): 4 to 12 s each on one shared H100.", "HSE06 relaxation in our DFT code, 4 runs (182 to 183 atoms): 350 to 1,287 s each on 16 vCPUs (AMD EPYC, AMD EPYC 9755).", "HSE06 single point with a search for lower states in our DFT code (183 atoms): 909 s on 16 vCPUs (AMD EPYC).", "HSE06 single point with a search for lower states in our DFT code, 3 runs (182 atoms): 32 to 36 s each on one H100.", "HISS single point with a search for lower states in our DFT code, 3 runs (182 atoms): 48 to 58 s each on one H100.", "HISS single point with a search for lower states in our DFT code (183 atoms): 1,029 s on 16 vCPUs (AMD EPYC).", "TASK single point with a search for lower states in our DFT code, 3 runs (182 atoms): 14 to 18 s each on one H100.", "TASK single point with a search for lower states in our DFT code (183 atoms): 193 s on 16 vCPUs (AMD EPYC).", "r²SCAN relaxation in our DFT code (183 atoms): 19 s on one H100.", "HSE06 relaxation in our DFT code (366 atoms): 61 s on one H200.", "HSE06 relaxation in our DFT code, 3 runs (365 atoms): 40 to 75 s each on one H100."]}